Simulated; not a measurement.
{"formula": "LaSi2", "space_group": "I4_1/amd", "property": "relaxed structure and ground state", "method": {"name": "HSEsol", "program": "dft", "in_general": "The crystal is relaxed with density functional theory in a plane-wave PAW code, using HSEsol, a hybrid of PBEsol with a quarter of exact exchange at short range, with spin. DFT starts from a learned potential's guess (PET-MAD or PET-OMat) where that lies near the starting structure, and from the starting structure too where the guess goes far. A few collinear magnetic orders are tried wherever a moment survives, and the relaxation keeps the starting symmetry unless such an order lowers it. All this is at 0 K, for perfectly ordered crystals, without zero-point energy, spin–orbit coupling, a Hubbard U or long-range dispersion forces. Here r²SCAN relaxes each crystal first and searches its magnetic orders. HSEsol then relaxes it again on a coarser k-mesh, and its energy is corrected to the usual mesh by the change that r²SCAN shows between the two. In HSE06, where we tested it, that leaves an error of about 2 meV per atom in an insulator, and up to 20 in a metal. Where both functionals give a crystal no moments and a gap of over 0.15 eV, and r²SCAN shows that the coarser mesh displaces its structure, that is corrected in the same way.", "caveats": ["HSEsol keeps HSE06's screening length, which HSE06's authors chose partly by its agreement with 13 solids' measured band gaps."]}, "notes": ["HSEsol began from r²SCAN's result, and ran on a coarser k-mesh. Its energy is corrected to the usual mesh by the change that r²SCAN shows between the two, which in a metal leaves it uncertain by 5 to 20 meV per atom."], "structure": {"origin_choice": 2, "cell": {"a": 4.362, "c": 13.415}, "sites": [["La", "4a", 0, 0.75, 0.125], ["Si", "8e", 0, 0.25, 0.2885]], "relaxed_in": "HSEsol", "starting_structure": "a calculated one from the Materials Project", "before_relaxation": {"space_group": "I4_1/amd", "origin_choice": 2, "cell": {"a": 4.388, "c": 13.61}, "sites": [["La", "4a", 0, 0.75, 0.125], ["Si", "8e", 0, 0.25, 0.2892]]}}, "values": {"volume_Å3_per_atom": 21.27, "density_g_per_cm3": 5.08, "formation_energy_eV_per_atom": -0.739, "band_gap_eV": 0.0, "magnetic_order": "none"}, "notes_on_the_results": {"notes": ["Relaxed LaSi₂: space group I4_1/amd, 6 atoms in the primitive cell, 21.27 Å³ per atom, 5.08 g/cm³", "Neighbours: La has 12 Si (4 at 3.09 and 8 at 3.30 Å) and 4 La at 4.00 Å. Si has 3 Si (1 at 2.32 and 2 at 2.41 Å) and 6 La (2 at 3.09 and 4 at 3.30 Å).", "Formation energy: −0.739 eV per atom, from double hcp La (space group P6_3/mmc) and Si (space group Fd-3m).", "Magnetism: no moments. No lower state with moments came from a search in r²SCAN.", "r²SCAN had relaxed the crystal to 21.86 Å³ per atom.", "Band gap (HSEsol): none, so it is a metal."]}, "run_times": {"this_calculation": ["r²SCAN single point, 7 runs (6 atoms): from 5 s (64 k-points, spin-polarised) to 16 s (800 k-points) on 4 vCPUs, summing to 63 s.", "r²SCAN relaxation (6 atoms, 288 k-points, 8 steps): 21 s on 4 vCPUs (Intel Xeon).", "r²SCAN relaxation (6 atoms, 800 k-points, 5 steps): 9 s on 16 vCPUs (AMD EPYC).", "HSEsol relaxation (6 atoms, 147 k-points, 5 steps): 7.2 min on 16 vCPUs (Intel Xeon).", "Together these used 2.0 vCPU-hours."]}}